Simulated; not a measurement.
{"formula": "HfSnO4", "space_group": "Cmmm", "property": "point defect", "of": {"defect": "Nb on Hf's site"}, "method": {"name": "r²SCAN supercell at one k-point, searched from several starting structures in PBEsol, relaxed in VASP, given its energies by single points in our DFT code, corrected for its size, and set against HSE06's band edges", "program": "VASP 6.6.1 for the supercells' structures, with our DFT code for their energies, our DFT code for the band edges and the permittivity, and pydefect 0.10.1 for the correction", "known_error": "Twenty donors' levels were 0.15 eV from measured ones on average, but the seven deeper than 0.1 eV were 0.4 off and the worst 1.4; formation energies were 0.5 eV off for Schottky and Frenkel pairs, nearly all in halides, and a like calculation of neutral oxygen vacancies was 0.8 eV off. All those tests but the oxygen vacancies' had VASP's energies for the supercells, and not our DFT code's. The cells weren't relaxed again in our DFT code, which would usually change the energies only slightly."}, "notes": ["Charges from +1 to −3 were calculated, in a supercell of 72 atoms whose images lie 9.6 Å apart. There, at one mean-value k-point, away from Γ, VASP relaxed 20 defect structures with PBEsol, and then, with r²SCAN, the best at each charge that the defect held. A relaxation stops, often at its first step in the second functional, once it is predicted to gain under 4 meV more in the first or 8 meV in the second, and that gain is counted. One that runs out of steps may have up to 50 meV left. The size correction (after Kumagai and Oba) uses a static permittivity of 14.2 to 17.7 by axis.", "Where Nb has a partly filled d or f shell, its levels are less sure, since r²SCAN misplaces such a shell.", "The remaining notes are on the crystal's structure and ground state.", "The gap in r²SCAN is typically 20 to 30% too narrow, by our tests."], "caution": "Some of these results are doubtful; see the notes after them.", "values": {"host_band_gap_eV": 4.12, "stable_charges": [1, 0], "further_charges_may_be_stable": true, "transition_levels": [{"charges": "+1/0", "above_valence_band_eV": null, "below_conduction_band_eV": null}], "formation_energy_with_fermi_level_at_valence_band_top_eV": {"+1": -3.02, "0": null, "-1": 5.1}, "formation_energy_with_fermi_level_in_mid_gap_eV": -0.96, "growth_for_these_energies": {"favours_the_defect": "most", "chemical_potentials_from_elements_at_0_K_eV": {"Nb": -3.74, "Hf": -6.31}, "in_equilibrium_with": ["the phases into which the crystal would decompose, in its place", "solid HfO₂ from the Materials Project", "solid SnO₂ from the Materials Project", "solid SnNb₂O₆ from the Materials Project"]}, "unpaired_electrons": {"+1": 0, "0": 1}}, "structure": {"cell": {"a": 6.779, "b": 6.831, "c": 3.201}, "sites": [["Hf", "2a", 0, 0, 0], ["Sn", "2c", 0.5, 0, 0.5], ["O", "4h", 0.1957, 0, 0.5], ["O", "4i", 0, 0.3062, 0]], "relaxed_in": "r²SCAN", "starting_structure": "a calculated one, made by putting other elements into a structure from the Materials Project or the Crystallography Open Database and relaxing it with the learned potential PET-OMat"}, "ground_state": {"method": "r²SCAN", "program": "our DFT code", "energy_above_hull_meV_per_atom": 26, "magnetic_order": "none"}, "notes_on_the_results": {"notes": ["Aligned by the mean electrostatic potential, HSE06's valence-band top lies 0.79 eV below r²SCAN's, and its conduction-band bottom 0.29 eV above r²SCAN's, whose gap is 3.04 eV with the supercell's settings. These values leave out spin–orbit coupling, which hardly changes the ground state's gap. Unless it is said below, a deep level stays put while those edges move, so its depth changes by that edge's shift.", "The formation energies and levels are from single points in our DFT code with r²SCAN, at the same k-point, on the structures that VASP relaxed: the perfect cell's and the defect's at charges of +1, 0, −1 and −3, and also as the trapped electron distorts it. The elements' energies are our DFT code's too, as the chemical potentials are. The structures, the spins, the orbitals that decide which states count and the relaxation that follows a capture are VASP's. So are r²SCAN's own gap and band edges above. Any other structure's energy is VASP's, plus the two codes' difference at the nearest of those charges.", "It isn't known whether the defect can turn negative.", "At a charge of +1, it has 6 O at 2.00 to 2.04 Å, where Hf had 6 O at 2.08 Å. At a charge of 0 the defect has the localised electron. 76% of its orbital is on one Nb. The Nb's 6 bonds to O, of 2.00 to 2.04 Å, lengthen by between 0.01 and 0.09 Å.", "These energies put the crystal 26 meV per atom above its competing phases of other formulas, which is within the functional's error, so it is taken as level with them, which narrows the chemical potentials' range or fixes them.", "The following capture's numbers are only for information, and aren't settled, since the energy of one of its two charges isn't. At a charge of 0 the defect can capture a hole from the valence-band top, which frees 3.21 eV. The atoms then move, by 1.0 amu^½ Å in mass-weighted distance, and give 0.89 eV to phonons, so the emission peaks at 2.32 eV. Of that relaxation, 0.37 eV is the correction for the cell's size, mostly for the ions' polarisation beyond it. The motion and its forces are only those within the cell. By the forces that set off that motion, the phonons' mean energy is 78 meV, and so the Huang–Rhys factor is 11. That makes the band 0.62 eV wide at half its height in the cold, and 0.65 eV at 300 K. The two states' parabolas cross 1.5 eV up, which is the classical barrier to capture without light. Any error in HSE06's gap passes into these energies.", "At a charge of 0 the electron settles deeply on Nb, whose empty d levels r²SCAN may put far too low, so that charge's energy and levels aren't settled.", "These numbers aren't settled, and are only for information. With the Fermi level at the valence-band top, the formation energy came out at 0.19 eV at a charge of 0. A localised carrier's energy is from an orbital of the distorted cell without it, and moves with its band edge from r²SCAN to HSE06. Counted from the valence-band top, the runs put the level (+1/0) at 3.21 eV.", "O₂ is taken as no richer than at 1000 K and 1 bar, and all else is at 0 K. With the Fermi level less than 3.02 eV above the valence-band top its energy is below zero, so it would form until it had pushed the Fermi level back.", "Only the nearest neighbours are listed, so longer bonds may be left out. HSE06 often makes so wide a gap too narrow, by a few tenths of an eV or, in the widest, by over 2 eV, so levels may lie further from one edge or both than is given, and one just inside the true gap may be missed. The edges' error also passes into the formation energies of charged states, and of those with a shallow or localised carrier."]}, "run_times": {"this_property": ["Our DFT code, r²SCAN single point, 7 runs: from 15 s (6 atoms, 128 k-points) to 75 s (72 atoms, 1 k-point, charged cell) on 4 vCPUs, summing to 5.2 min.", "Our DFT code, HSE06 single point (6 atoms, 64 k-points): 5 s on 16 vCPUs (AMD EPYC).", "Our DFT code, r²SCAN single point with band energies, 2 runs (6 atoms, 250 k-points): 7 s (bands at 4 k-points) and 10 s (bands at 22 k-points) on 4 vCPUs (Intel Xeon).", "Our DFT code, r²SCAN DFPT Γ-point phonons, permittivity and Born charges with their ground state (6 atoms, 128 k-points, further k-points of its own for the field's response): 26 s on 4 vCPUs (Intel Xeon 6975P-C).", "pydefect, finite-size charge corrections, 30 runs: 2 to 3 s each on 4 vCPUs, summing to 74 s.", "Its runs, timed or not, include those on the perfect crystal, and any on an element, but not those behind its hull of competing phases."]}}